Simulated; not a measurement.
{"formula": "ScHf5Zr6", "space_group": "Cmmm", "property": "orbital make-up of the electronic states", "method": {"name": "r²SCAN, with Löwdin's projections of the states", "program": "our DFT code", "known_error": "In our tests on 61 crystals, our DFT code and VASP agreed within 0.05 eV on a centre and 1 point on a share nine times in ten, but another choice of orbitals often changes a share by 10 to 60% of itself, and typically moves a centre by 0.1 eV, or by 0.3 for an early metal's d and 0.7 for a metal's p."}, "notes": ["Our DFT code projects the states on free atoms' orbitals, made orthogonal by Löwdin's method, and our own script averages over energy, so counts and shares are approximate.", "A shell's centre is the mean energy of the middle 80% of its filled states, over all its element's atoms, and its marks are the means around their 10% and 90% points. Its count includes its share of the bonds, so a formally empty shell has one too.", "Energies are from the Fermi level, and states are counted down to −17 eV. A shell may have gaps between its marks, so its centre is a mean and needn't be a level. Weight in a distant band can pull a mark far out, and the centre too.", "Densities of states are of both spins, and are converged to about 5%, except beside narrow peaks and in dips. Those at the Fermi level are averaged over about 0.1 eV, so beside a steep edge they take in its tail.", "The rest of the states lies in shells that aren't named, such as most elements' outer s, or in no orbital, as between the atoms. Most metals' empty p shells aren't projected on, so their neighbours' counts and shares take in part of that weight.", "The d shell of Sc is wide enough to take in part of the neighbours' states, so its weight in the filled states and at the Fermi level can be too high.", "These states are calculated without spin–orbit coupling, which would split Hf 5d."], "structure": {"cell": {"a": 4.506, "b": 13.579, "c": 9.026}, "sites": [["Sc", "2a", 0, 0, 0], ["Hf", "2d", 0, 0, 0.5], ["Hf", "4i", 0, 0.33, 0], ["Hf", "4j", 0, 0.3328, 0.5], ["Zr", "4l", 0, 0.5, 0.2535], ["Zr", "8n", 0, 0.1672, 0.2516]], "relaxed_in": "r²SCAN", "starting_structure": "a calculated one from the Alexandria database"}, "values": {"filled_shells": {"Sc 3d": {"electrons_per_atom": 1.7, "centre_eV": -1.2, "lower_mark_eV": -2.7, "upper_mark_eV": -0.2}, "Hf 5d": {"electrons_per_atom": 3.0, "centre_eV": -1.45, "lower_mark_eV": -2.9, "upper_mark_eV": -0.3}, "Zr 4d": {"electrons_per_atom": 3.2, "centre_eV": -1.4, "lower_mark_eV": -2.9, "upper_mark_eV": -0.2}}, "states_at_the_fermi_level_per_eV_per_atom": 1.43, "mean_states_per_eV_per_atom_in_ranges_from_the_fermi_level": {"−1.5 to 0 eV": 1.2, "−0.3 to 0 eV": 1.42, "0 to 0.3 eV": 1.35, "0 to 1.5 eV": 1.24}, "shares_at_the_fermi_level_percent": {"Zr 4d": 45, "Hf 5d": 32, "Sc 3d": 6, "the rest": 16}, "states_at_the_fermi_level_per_eV_per_atom_of_its_element": {"Sc 3d": 1.07, "Hf 5d": 1.11, "Zr 4d": 1.29}}, "ground_state": {"method": "r²SCAN", "program": "our DFT code", "energy_above_hull_meV_per_atom": 101, "magnetic_order": "none"}, "notes_on_the_results": {"notes": ["Within 1.5 eV of the Fermi level the density of states, per eV and atom and averaged over about 0.1 eV, is highest (1.47) at +0.40 eV. Within 1.5 eV of the Fermi level it is lowest (0.98) at +1.30 eV."]}, "run_times": {"this_property": ["Our DFT code, r²SCAN single point with density of states (12 atoms, 256 k-points, 1,800-point k-mesh for the density of states): 1.9 min on 16 vCPUs (Intel Xeon)."]}}